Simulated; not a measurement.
{"formula": "Pd2PtAg2", "space_group": "R-3m", "property": "plasma frequency and Fermi velocity", "method": {"name": "r²SCAN", "program": "The DFT code and BoltzTraP2 26.3.1", "known_error": "In our tests on 28 metals, its plasma frequencies missed the measured ones by 13% in the median and were mostly too high, most of all in the magnets Fe and FeSn, at 1.7 and 2.6 times the measured."}, "notes": ["BoltzTraP2 interpolated the bands from 786 irreducible k-points. The sums over the Fermi surface are at 300 K, without spin–orbit coupling. The plasma frequency is Drude's, unscreened. All electrons are taken to have one mean free path λ, which isn't calculated. Correlations that make electrons heavier are left out.", "These are the figures of the magnetic order that is given, and can change much with that order."], "caution": "The crystal's structure or ground state is in some doubt; see the notes after the results.", "structure": {"cell": {"a": 2.802, "c": 34.822}, "sites": [["Pd", "6c", 0, 0, 0.3987], ["Pt", "3a", 0, 0, 0], ["Ag", "6c", 0, 0, 0.2015]], "relaxed_in": "r²SCAN", "starting_structure": "a calculated one from the Alexandria database"}, "values": {"plasma_frequency_eV": 5.98, "rms_fermi_velocity_1e5_m_per_s": 5.57, "resistivity_times_mean_free_path_1e-16_ohm_m2": 8.87, "lowest_plasma_frequency_eV": 5.07, "highest_plasma_frequency_eV": 6.39, "resistivity_times_mean_free_path_along_best_axis_1e-16_ohm_m2": 7.35, "resistivity_times_mean_free_path_along_worst_axis_1e-16_ohm_m2": 15.1, "spin_polarisation_of_current_percent": 13}, "ground_state": {"method": "r²SCAN", "program": "dft", "energy_above_hull_meV_per_atom": 41, "magnetic_order": "ferromagnetic", "kind_of_order_is_decided_in_this_method": false}, "notes_on_the_results": {"notes": ["The plasma frequency is 6.39 eV in the ab plane and 5.07 along c, with a root mean square of 5.98.", "The resistivity times λ is 7.35 × 10⁻¹⁶ Ω m² in the ab plane and 15.1 along c, with a harmonic mean of 8.87.", "The mean plasma frequency is 4.49 eV for the majority spin and 3.95 eV for the minority spin, which add in squares. In these sums the two spins have 0.24 and 0.46 states per eV and atom, with root-mean-square velocities of 7.16 and 4.53 × 10⁵ m/s. With one relaxation time, the current's spin polarisation is 13%, in favour of the majority spin.", "The remaining notes are on the crystal's structure and ground state.", "The magnetic order is undecided, since the lowest states are too close to rank with confidence. DFT often gives a metal weak moments that the real one lacks, so this one's may not be real.", "Spin–orbit coupling takes the ground state's density of states at the Fermi level from 0.74 to 0.91 per eV per atom. So large a change may come from a sharp peak, and is then unreliable.", "Spin–orbit coupling takes the ground state's largest spin moment from 0.32 to 0.19 μB."]}, "run_times": {"this_property": ["r²SCAN single point with band energies, 6 runs (5 atoms, 1,352 k-points, spin-polarised): from 13 s (bands at 132 k-points) to 20 s (bands at 393 k-points) on 16 vCPUs (AMD EPYC), summing to 97 s.", "BoltzTraP2, band interpolation and Boltzmann transport, 3 runs (5 atoms, 19 bands): from 40 s (132 irreducible k-points) to 44 s (786 irreducible k-points) on 4 vCPUs (AMD EPYC), summing to 2.1 min.", "Together these used 34 vCPU-minutes."]}}